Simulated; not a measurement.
{"material": "amorphous Ni₅₀Ti₂₈N₂₂", "nominal_atomic_percent": {"N": 22.0, "Ni": 50.0, "Ti": 28.0}, "how_its_cells_were_made": "The learned potential PET-MAD-S 1.6 cooled 6 melts of about 100 atoms (starting temperature 2500 to 2800 K) at 55 to 61 K/ps, with its pressure corrected to DFT's, to 45% of their starting temperature, and then to 300 K in a few ps. VASP, in r²SCAN at one k-point, without spin, then relaxed each glass's atoms and volume at 0 K. Springs keep nitrogen atoms from pairing while a cell is hot, so a real melt might lose that nitrogen as gas. So fast a quench leaves more disorder than a real glass has, and the composition may really crystallise or unmix.", "caution": "Some of these results are doubtful; see the notes after them.", "cell": "Number 4 of 6. One cell's values scatter about the glass's.", "atoms_in_the_cell": {"N": 22, "Ni": 50, "Ti": 28}, "structure": {"method": "A learned potential's quench, relaxed in r²SCAN by VASP.", "cubic_cell_side_angstrom": 10.397, "positions_angstrom": {"N": [[4.83, 1.06, 5.92], [9.98, 3.27, 7.04], [1.69, 1.55, 1.46], [0.41, 1.22, 9.07], [6.14, 3.59, 6.08], [2.11, 6.13, 3.73], [4.86, 3.75, 3.57], [2.6, 2.33, 7.66], [0.26, 5.29, 1.51], [3.2, 4.59, 5.76], [8.14, 4.3, 2.71], [9.56, 2.81, 0.7], [10.11, 5.74, 5.35], [9.5, 5.01, 9.28], [1.38, 5.65, 7.73], [1.4, 7.94, 5.61], [9.49, 0.48, 2.51], [2.89, 4.01, 1.8], [0.03, 0.87, 5.36], [7.77, 1.98, 4.35], [0.1, 3.08, 3.48], [2.82, 1.77, 4.18]], "Ni": [[5.0, 9.27, 8.47], [8.74, 7.82, 3.52], [7.08, 9.77, 7.39], [7.96, 1.88, 0.27], [7.95, 3.72, 6.7], [7.42, 8.77, 9.45], [3.41, 8.25, 1.76], [5.75, 1.72, 1.21], [3.9, 6.55, 0.13], [5.93, 7.02, 8.77], [8.19, 5.86, 5.28], [4.14, 0.31, 10.35], [1.34, 7.58, 7.6], [9.42, 8.52, 7.99], [6.53, 3.58, 10.19], [3.03, 8.67, 9.76], [1.31, 8.08, 0.77], [9.56, 8.81, 0.11], [5.23, 6.81, 2.27], [6.47, 1.02, 3.34], [2.79, 4.25, 10.28], [3.25, 8.08, 5.96], [7.67, 7.76, 1.22], [9.18, 10.4, 6.56], [5.6, 3.33, 7.79], [2.25, 10.19, 1.42], [8.89, 0.25, 9.02], [4.24, 1.23, 7.77], [3.71, 7.1, 8.14], [6.32, 0.5, 9.6], [2.81, 9.73, 7.65], [9.91, 6.96, 1.65], [6.09, 6.79, 4.52], [6.62, 8.82, 3.14], [7.76, 7.08, 7.34], [5.77, 9.92, 5.15], [6.45, 5.93, 0.37], [4.53, 2.61, 9.8], [7.42, 5.97, 2.71], [10.37, 9.21, 2.42], [7.45, 2.02, 8.34], [7.54, 8.45, 5.46], [6.05, 5.45, 6.57], [4.36, 8.37, 3.92], [8.71, 6.77, 9.6], [5.46, 7.89, 6.56], [4.81, 4.98, 9.13], [7.42, 5.03, 8.65], [1.1, 9.81, 5.82], [4.76, 10.16, 2.31]], "Ti": [[3.47, 2.14, 2.34], [6.76, 3.89, 4.19], [4.15, 2.93, 5.25], [9.81, 7.79, 5.62], [5.42, 8.51, 0.4], [10.33, 0.89, 0.7], [3.44, 0.11, 4.99], [8.63, 10.36, 4.25], [0.92, 5.87, 9.69], [4.89, 4.4, 1.58], [9.89, 5.09, 3.45], [1.87, 8.13, 3.67], [0.9, 9.57, 8.99], [2.23, 5.9, 1.84], [2.33, 1.81, 9.65], [2.9, 4.27, 7.75], [8.68, 2.43, 2.57], [4.05, 5.62, 4.25], [9.59, 2.93, 9.02], [7.75, 10.16, 1.41], [0.91, 1.58, 7.17], [1.66, 5.93, 5.65], [0.95, 1.2, 3.48], [8.77, 4.69, 0.77], [9.82, 5.27, 7.31], [6.74, 1.55, 6.09], [0.95, 3.41, 1.58], [9.52, 2.6, 5.23]]}}, "density": {"method": "The volume that VASP's r²SCAN gave after the learned potential's quench.", "known_error": "Against 31 measured amorphous metals it was 3% high on average, and its root-mean-square error in a change was 9%.", "g_per_cm3": 6.77}, "resistivity": {"method": "Calculated by the Kubo–Greenwood formula, in r²SCAN without spin, by our plane-wave PAW DFT code, at 500 eV on a shifted 3×3×3 mesh. The formula's delta function is broadened to a half-width of 0.1 eV at 1/e of its height. The conductivity is averaged over the axes. The structure is VASP's relaxed one, with no thermal motion, so the temperature enters only by the Fermi function. Spin–orbit coupling, localisation beyond the cell, and a real sample's impurities, voids and surfaces are left out.", "known_error": "It narrowly missed our bar on 93 measured amorphous metals with under 40% of Mn, Fe and Co. It was about 10% low on average, and the root-mean-square error of the logarithm was 26% (32% among films), against 53% for one constant. By a split made afterwards, the 71 that are based on transition metals give 21% against 28%, with 83% of clearly different pairs in the right order, where our bar is 85%. All ten that measure over 300 µΩ cm came out at 0.4 to 0.7 of that. Only one of the 93 held nitrogen, and none was a boride or phosphide of an early transition metal.", "cautions": ["Some of these results are doubtful; see the notes after them."], "at_300_k_microohm_cm": 200.0, "at_other_broadenings_microohm_cm": {"0.05 eV": 202.0, "0.2 eV": 192.0, "0.4 eV": 184.0}, "notes_on_the_results": {"cautions": ["In this cell, Bragg reflections are stronger than in most of our glasses, and such partial order can lower the resistivity.", "The ten checked alloys that were calculated at over 200 µΩ cm came out at 0.5 to 1.4 of their measured values, and mostly too low."]}}, "density_of_states": {"method": "Our sums over the same levels, in r²SCAN without spin, by our plane-wave PAW DFT code, each broadened by exp(−x²/s²) with s = 0.15 eV, and counting both spins.", "known_error": "It wasn't checked against measurements. A measured Sommerfeld coefficient is larger than the bare one, by the electrons' coupling to vibrations and spins.", "at_the_fermi_level_per_ev_and_atom": 0.73}, "notes_on_the_results": {"caution": ["Some or all of this alloy's cells have partly unmixed, into domains about as wide as a cell. So the values can depend on the cell's size, and needn't be a uniform glass's."]}, "run_times": ["r²SCAN ground state and Kubo–Greenwood sums in our DFT code (100 atoms): 170 s on 16 vCPUs (AMD EPYC)."]}